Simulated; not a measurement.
{"formula": "SrHfO3", "space_group": "R-3", "property": "lattice thermal conductivity", "of": {"temperature_K": 600}, "method": {"name": "the phonons' Boltzmann equation with three-phonon, four-phonon and isotope scattering, and wave-like tunnelling between branches, on forces from r²SCAN", "program": "The DFT code, phono3py 4.13 and FourPhonon 1.3, with our own scripts for the force constants", "known_error": "In our test of r²SCAN near 300 K on 7 crystals with such strongly damped phonons, it was typically a factor of 1.4 from the measured value, and mostly too low."}, "notes": ["The crystal is taken as perfectly ordered, and any mixing of its elements on one kind of site, as in a solid solution, would usually lower the conductivity, and greatly if their masses differ widely.", "The conductivity is a mean over directions, for the perfect lattice as it is at 0 K, whether or not that survives to this temperature.", "The force constants were fitted to the forces in 142 randomly displaced supercells, with Born charges found by perturbation theory with r²SCAN.", "The strongest bonds set the cubic forces' share, which says little of a loosely held atom.", "The carriers' medians are weighted by the heat that each mode carries, and that of the free path needn't be the product of the other two. These medians follow whichever modes still carry the heat, so more scattering can raise them.", "Branches are counted from the lowest at each wavevector.", "The phonons' mesh has 1,089 wavevectors, and a listed mode's share of the heat is that of all its equivalent wavevectors together. The modes nearest Γ also stand for the longer waves that the mesh misses, so their shares, and those of the lowest frequencies, depend on the mesh.", "Tunnelling between branches is in the conductivity, and is left out of the shares of the heat and of the medians.", "Wavevectors q are in the reciprocal axes of the conventional cell.", "The values leave out spin–orbit coupling.", "The remaining notes are on the crystal's structure and ground state.", "The gap in r²SCAN is typically 20 to 30% too narrow, by our tests."], "caution": "Some of these results are doubtful; see the notes after them.", "values": {"conductivity_W_per_m_K": 3.8, "conductivity_by_axis_W_per_m_K": {"a": 4.3, "b": 4.3, "c": 2.9}, "isotopically_pure_conductivity_W_per_m_K": 3.8, "conductivity_in_100_nm_grains_W_per_m_K": 2.7, "conductivity_by_axis_within_one_100_nm_grain_W_per_m_K": {"a": 3.1, "b": 3.1, "c": 2.1}, "frequency_below_which_heat_is_carried_in_100_nm_grains_cm-1": {"50%": 62, "90%": 162}, "percent_of_heat_by_the_lowest_three_branches_in_100_nm_grains": 72, "lattice_thermal_diffusivity_mm2_per_s": 1.5, "isochoric_heat_capacity_MJ_per_m3_K": 2.64, "heat_carriers": {"median_free_path_nm": 31, "median_speed_km_per_s": 2.8, "median_lifetime_ps": 9.6, "percent_of_heat_capacity_that_carries_half_the_heat": 0.53}, "frequency_below_which_heat_is_carried_cm-1": {"50%": 49, "90%": 139}, "percent_of_heat_by_frequency_cm-1": {"0 to 20": 7, "20 to 40": 33, "40 to 60": 19, "60 to 80": 18, "80 to 100": 6, "100 to 120": 4, "120 to 140": 3, "140 to 160": 3, "160 to 180": 2, "180 to 200": 1, "over 200": 5}, "percent_of_heat_by_branch": {"1": 22, "2": 28, "3": 31, "4": 3, "5": 2, "6": 3, "7 to 30": 11}, "modes_that_carry_the_most_heat": [{"branch": 3, "at": "q = (1/11, 0, 0)", "equivalent_wavevectors": 6, "frequency_cm-1": 36, "speed_km_per_s": 5.8, "lifetime_ps": 43, "percent_of_heat": 10.8}, {"branch": 2, "at": "q = (1/11, 0, 0)", "equivalent_wavevectors": 6, "frequency_cm-1": 20, "speed_km_per_s": 3.1, "lifetime_ps": 52, "percent_of_heat": 3.9}, {"branch": 1, "at": "q = (0, 1/11, 1/3)", "equivalent_wavevectors": 6, "frequency_cm-1": 25, "speed_km_per_s": 3.1, "lifetime_ps": 42, "percent_of_heat": 3.0}, {"branch": 2, "at": "q = (1/11, 0, 1/3)", "equivalent_wavevectors": 6, "frequency_cm-1": 27, "speed_km_per_s": 2.9, "lifetime_ps": 48, "percent_of_heat": 3.0}, {"branch": 3, "at": "q = (1/11, 1/11, 0)", "equivalent_wavevectors": 6, "frequency_cm-1": 62, "speed_km_per_s": 5.4, "lifetime_ps": 15, "percent_of_heat": 2.6}, {"branch": 3, "at": "q = (0, 0, 1/3)", "equivalent_wavevectors": 2, "frequency_cm-1": 32, "speed_km_per_s": 4.5, "lifetime_ps": 39, "percent_of_heat": 2.6}, {"branch": 2, "at": "q = (0, 1/11, 1/3)", "equivalent_wavevectors": 6, "frequency_cm-1": 28, "speed_km_per_s": 3.0, "lifetime_ps": 35, "percent_of_heat": 2.4}, {"branch": 3, "at": "q = (1/11, 0, 1/3)", "equivalent_wavevectors": 6, "frequency_cm-1": 48, "speed_km_per_s": 5.2, "lifetime_ps": 11, "percent_of_heat": 2.2}], "heat_capacity_weighted_anharmonic_linewidth_percent_of_frequency": 4.5, "cubic_forces_at_classical_thermal_displacements_percent_of_harmonic": 20, "four_phonon_percent_of_heat_carrying_phonons_scattering": 8, "tunnelling_percent_of_conductivity": 11}, "structure": {"cell": {"a": 5.648, "c": 16.065}, "sites": [["Sr", "6c", 0, 0, 0.134], ["Hf", "6c", 0, 0, 0.3456], ["O", "18f", 0.0153, 0.4059, 0.9264]], "relaxed_in": "r²SCAN", "starting_structure": "a calculated one from the Open Quantum Materials Database"}, "ground_state": {"method": "r²SCAN", "program": "dft", "energy_above_hull_meV_per_atom": 86, "magnetic_order": "none"}, "notes_on_the_results": {"notes": ["The conductivity would be 8% higher without four-phonon scattering, and unchanged in the relaxation-time approximation.", "Our own correction for the longest sound waves, which phono3py's mesh samples poorly, gives 13% of the conductivity.", "The grains' walls are taken to scatter every phonon. The conductivity in grains includes 0.44 W/(m K) of tunnelling, which was calculated again with the walls' scattering added to the modes' widths. The values by axis within one grain include tunnelling.", "Tunnelling isn't calculated again for the mean values without four-phonon scattering and with one isotope of each element, but is held at 0.44 W/(m K).", "By the fitted force constants, the lowest optical mode at Γ is 116 cm⁻¹, moving the atoms mostly along c, with 77% of its kinetic energy on Hf and 22% on Sr; and the lowest mode of the waves that double the cell, at q = (1/2, 0, 1/2), is 32 cm⁻¹, moving the atoms mostly perpendicular to c, with 41% of its kinetic energy on Sr, 35% on Hf and 24% on O. Under 40 cm⁻¹ the fit can be off by tens of cm⁻¹, and can hide a weak instability. A mode can be low because its atoms are heavy, so these shares needn't show which atom is held most loosely.", "At 600 K its phonons are strongly damped. Heat then also shifts their frequencies, which is left out, and can change the value by a third or more.", "A separate calculation of its harmonic spectrum, by frozen waves, found no imaginary mode at its own wavevectors.", "The remaining notes are on the crystal's structure and ground state.", "The crystal lies 86 meV per atom above another structure of this formula, one from the Materials Project in space group Pnma."]}, "run_times": {"this_property": ["Drawing of randomly displaced supercells: 1 s on 4 vCPUs (AMD EPYC).", "r²SCAN single point, 120 runs: from 16 s (30 atoms, 6 k-points) to 54 s (50 atoms, 6 k-points) on 4 vCPUs (Intel Xeon), summing to 63 min.", "r²SCAN single point, 26 runs: from 6 s (50 atoms, 2×2×2 k-mesh) to 28 s (50 atoms, 12 k-points) on 16 vCPUs, summing to 5.7 min.", "r²SCAN DFPT permittivity and Born charges with their ground state (10 atoms, 4×4×4 k-mesh, further k-points of its own for the field's response): 14 s on 16 vCPUs (Intel Xeon).", "phono3py and FourPhonon, phonon Boltzmann transport with three-phonon scattering and randomly sampled four-phonon processes, after a fit of force constants to given forces (10 atoms, 1,089 three-phonon q-points): 3.8 min on 16 vCPUs (AMD EPYC).", "Together these used 6.8 vCPU-hours."]}}